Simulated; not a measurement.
{"about": "The threshold displacement energy is the least kinetic energy that one atom of a crystal has to be given for a defect to be left behind. It decides which ions and electrons damage the crystal in plasma etching, ion implantation and electron microscopy, and it depends strongly on the direction of the kick.", "case": "Ga, bonded to 4 N, in GaN (wurtzite structure), kicked in one direction (random direction 1, along [0.78 0.11 −0.89 −1], 52° from pointing at a bonded neighbour)", "series": ["Displacing Ga, bonded to 4 N, in GaN (wurtzite structure), as the kick's direction (indexed in hexagonal axes) changes", "Displacing an atom A, bonded to 4 X, in crystals AX of the wurtzite structure, with the kick's direction fixed (random direction 1, along [0.78 0.11 −0.89 −1], 52° from pointing at a bonded neighbour), as the crystal changes"], "method": "Born–Oppenheimer molecular dynamics in r²SCAN, in VASP (plane waves to 400 eV, the PAW files Ga_d_GW, N_GW_new, the Γ point alone, no spin, and Gaussian smearing of 0.1 eV), in a cell of 192 atoms at the lattice constants of r²SCAN. One atom of the relaxed crystal is given the kick, and our own velocity Verlet integrator moves the atoms on VASP's forces. Friction on the half of the atoms that lie farthest from the kick stands in for the rest of the crystal. A trajectory ends once every atom is back on a site of its own element, though not necessarily its first one, or once the damage has stopped changing. What is left is then relaxed, and counts as damage if an atom is still out of place and the cell lies over 0.5 eV above the perfect one. The kick is raised in strides of 20%, or more while no atom gets far, and the first stride that leaves damage is halved. Where an atom first went over 1.8 bonds and came back, at under two thirds of the threshold, the kicks 9.5% on either side are tried too.", "limits": "The nuclei are classical and start at rest, with no thermal or zero-point motion, which would blur the threshold. The electrons stay in their lowest state without spin, so excited states and doping play no part. The cell as a whole is neutral, though a vacancy and an interstitial in it can take opposite charges. Damage counts as lasting if it's still there at the end, however small the barrier to its healing, so much of it may not survive at room temperature. A stronger kick doesn't always leave more damage, and a narrow window of damage can be missed between the kicks that were tried, or below them.", "tests_of_the_method": "The cell's size, the friction and the rules for ending a trajectory were tested without DFT, on 180 thresholds in eight classical models of Si, diamond, SiC, GaN, CdTe, quartz and MgO, against longer runs in cells of about 4,000 atoms with no friction, and with the damage relaxed in both. Of the thresholds for any damage, 60% were the same and 86% within 20%, but 8% differed by over a factor of 1.5, and those for a vacancy and an interstitial did about as well. In the same models a search in steps of 9.5% found a lower window of damage in a tenth of the cases, a median 30% lower. The PAW files' errors at short range are from two free atoms' energy in r²SCAN, in VASP at 400 eV, less that with all electrons, in PySCF. Of 24 relaxed vacancy–interstitial pairs that were drawn at random (in Al2O3, AlN, GaAs, Ge, MgO, Si3N4, SiC, SiGe, SiO2), and run for 0.5 ps at about 250 K, 24 lasted. ", "lab_check": "In tetrahedral semiconductors this method passed its check against measurements. It sets r²SCAN's least threshold for a vacancy and an interstitial, over 10 to 16 directions, against one study's least threshold for each atom, as measured by irradiation with electrons: Si in Si, 10.4 against 12.9 eV (−19%, Loferski and Rappaport, Phys. Rev. 111, 432 (1958)); Ge in Ge, 9.52 against 14.5 eV (−34%, Loferski and Rappaport, Phys. Rev. 111, 432 (1958)); C in diamond, 31.1 against 35 eV (−11%, Phys. Rev. B 14, 3690 (1976)); C in SiC (3C), 18 against 21 eV (−14%, Limoge, C. R. Physique 9, 370 (2008)); As in GaAs, 10.4 against 10 eV (+4%, Barry et al., IEEE Trans. Nucl. Sci. 37, 1726 (1990)); P in InP, 10.4 against 8 eV (+30%, Massarani and Bourgoin, Phys. Rev. B 34, 2470 (1986)); Ga in GaN, 23.7 against 19 eV (+25%, IEEE Trans. Nucl. Sci. (2002)). The median error is 19%, against a pass mark of 25%. Of the 13 pairs whose measured values differ by a factor of 1.5 or more, 11 are in the right order, against a mark of 80%, and the error in their log ratios is 32% of those ratios' size, against a mark of 50%. Our rule for an empty site was changed after InP's first results had been seen. That is 7 of the 14 atoms that were planned, and the rest were left out for their cost and their little use in chips. Indium in InP wasn't among them, as its two measurements disagree (3 to 4 eV, and 6.7), but our 10.4 eV is at least 55% over both, and with 6.7 the pairs' order would just miss its mark. Our damage may be among any element and has to last only a picosecond or less, whereas a measurement is put down to one element, and sees only defects that last far longer.", "crystal_in_r²SCAN": {"name": "GaN (wurtzite structure)", "axes_in_which_directions_are_indexed_Å": {"a": [3.188, 0.0, 0.0], "b": [-1.594, 2.761, 0.0], "c": [0.0, 0.0, 5.192]}, "volume_per_atom_Å³": 11.42, "masses_Da": {"Ga": 69.72, "N": 14.01}, "shortest_distance_between_the_supercell's_images_Å": 14.1, "the_struck_atom's_bonds_Å": {"N": [1.95, 1.95, 1.95, 1.96]}, "the_struck_atom's_Bader_charge": 1.6, "mean_Bader_charges": {"Ga": 1.6, "N": -1.6}}, "direction": {"name": "random direction 1, along [0.78 0.11 −0.89 −1], 52° from pointing at a bonded neighbour", "unit_vector": [0.537, 0.396, -0.744], "atoms_near_its_line": [{"element": "N", "ahead_Å": 0.97, "aside_Å": 1.69}, {"element": "N", "ahead_Å": 1.21, "aside_Å": 1.53}, {"element": "Ga", "ahead_Å": 2.66, "aside_Å": 1.74}, {"element": "N", "ahead_Å": 4.12, "aside_Å": 1.91}, {"element": "N", "ahead_Å": 4.36, "aside_Å": 1.28}, {"element": "Ga", "ahead_Å": 4.37, "aside_Å": 1.07}]}, "threshold_displacement_energy_in_r²SCAN": {"for_any_lasting_damage": {"eV": 28.4, "between_eV": [27.1, 29.7]}, "for_a_vacancy_and_an_interstitial": {"eV": 28.4, "between_eV": [27.1, 29.7]}, "about": "Each is the middle of the two kicks that it lies between. The second needs an empty site: one that is left over when as many sites as possible are each given an atom of their own, within 0.8 of their shortest bond, or 0.65 for an atom of another element that has a nearer site. The second is usually sought up to three times the first, or 153 eV. The first also counts switched bonds and swapped atoms, if they cost over 0.5 eV. Either counts damage among any of the crystal's elements, and not only the struck one."}, "kicks_tried_in_r²SCAN": [{"kick_eV": 11.9, "outcome": "no damage: the crystal healed", "farthest_move_of_the_struck_atom_Å": 2.03, "most_kinetic_energy_of_another_atom_eV": 1.5, "fs": 211, "steps": 67, "drift_in_energy_as_percent_of_the_kick": 1.0}, {"kick_eV": 14.3, "outcome": "no damage: the crystal healed", "farthest_move_of_the_struck_atom_Å": 2.39, "most_kinetic_energy_of_another_atom_eV": 1.7, "fs": 226, "steps": 73, "drift_in_energy_as_percent_of_the_kick": 0.6}, {"kick_eV": 17.2, "outcome": "no damage: the crystal healed", "farthest_move_of_the_struck_atom_Å": 2.71, "most_kinetic_energy_of_another_atom_eV": 1.5, "fs": 230, "steps": 76, "drift_in_energy_as_percent_of_the_kick": 0.3}, {"kick_eV": 20.6, "outcome": "no damage: the crystal healed", "farthest_move_of_the_struck_atom_Å": 2.98, "most_kinetic_energy_of_another_atom_eV": 1.7, "fs": 317, "steps": 108, "drift_in_energy_as_percent_of_the_kick": 0.1}, {"kick_eV": 24.8, "outcome": "no damage: the crystal healed", "farthest_move_of_the_struck_atom_Å": 3.21, "most_kinetic_energy_of_another_atom_eV": 3.4, "fs": 258, "steps": 97, "drift_in_energy_as_percent_of_the_kick": 0.2}, {"kick_eV": 27.1, "outcome": "no damage: the crystal healed", "farthest_move_of_the_struck_atom_Å": 3.33, "most_kinetic_energy_of_another_atom_eV": 4.3, "fs": 394, "steps": 138, "drift_in_energy_as_percent_of_the_kick": -0.3}, {"kick_eV": 29.7, "outcome": "damage (empty sites: 1 Ga; atoms between sites or sharing one: 1 Ga)", "farthest_move_of_the_struck_atom_Å": 4.44, "most_kinetic_energy_of_another_atom_eV": 5.4, "stored_energy_eV": 11.37, "fs": 510, "steps": 170, "drift_in_energy_as_percent_of_the_kick": 0.1}], "course_of_the_weakest_damaging_kick_in_r²SCAN": {"kick_eV": 29.7, "columns": ["fs", "the struck atom's distance from its site, Å", "its kinetic energy, eV", "the cell's potential energy, eV"], "rows": [[6.21, 0.55, 27.24, 2.35], [8.72, 0.77, 25.51, 3.79], [11.29, 0.98, 23.8, 5.01], [18.11, 1.51, 19.8, 8.23], [25.56, 2.03, 15.78, 11.33], [39.34, 2.85, 9.75, 14.59], [58.24, 3.4, 0.95, 18.4], [86.42, 3.48, 0.35, 22.84], [131.15, 3.61, 0.21, 21.9], [193.09, 3.77, 0.15, 18.9], [288.91, 4.27, 0.1, 17.77], [436.28, 4.44, 0.07, 17.55]], "highest_potential_energy": {"eV": 23.37, "as_percent_of_the_kick": 79, "fs": 97.0, "the_struck_atom's_distance_from_its_site_Å": 3.5}, "most_kinetic_energy_of_another_atom": {"element": "Ga", "eV": 5.45, "fs": 55.3}, "closest_approaches_Å": {"Ga–Ga": 1.76, "Ga–N": 1.61, "N–N": 2.4}, "error_of_the_PAW_files_for_two_free_atoms_that_close_as_percent_of_the_kick": {"Ga–Ga": 1.0, "Ga–N": 0.3}}, "what_it_leaves_in_r²SCAN": {"kick_eV": 29.7, "the_struck_atom_ends": "between sites, 4.3 Å from its start", "empty_sites": [{"element": "Ga", "from_the_struck_atom's_site_Å": 0.0}], "atoms_out_of_place": 1, "those_atoms": [{"atom": "the struck Ga (number 0)", "moved_Å": 4.34, "nearest_site": "N", "from_that_site_Å": 1.96, "from_the_nearest_empty_site_or_its_periodic_image_Å": 4.34, "neighbours_Å": [["N", 1.9], ["N", 1.91], ["N", 1.91], ["Ga", 2.45], ["Ga", 2.46], ["Ga", 2.47], ["Ga", 2.53], ["Ga", 2.55]]}], "atoms_that_took_a_like_atom's_site": 0, "stored_energy_eV": 11.37, "stored_as_percent_of_the_kick": 38}, "energies_by_method": {"about": "Single points in VASP, without spin, on the r²SCAN structures from the kick of 29.7 eV, each less the perfect cell's energy in the same method. They show how far the methods agree on the energies behind the threshold, and aren't thresholds themselves.", "potential_energy_of_its_highest_frame": {"r²SCAN": {"eV": 23.37}, "PBEsol": {"eV": 21.78, "percent_over_r²SCAN": -6.8}, "RPBE": {"eV": 22.16, "percent_over_r²SCAN": -5.2}, "HSE06": {"eV": 23.61, "percent_over_r²SCAN": 1.0}, "with_other_settings": {"r²SCAN on four k-points": {"eV": 23.35, "percent_over_r²SCAN": -0.1}}, "the_methods_agree_on_its_sign": true}, "energy_stored_in_the_relaxed_damage": {"r²SCAN": {"eV": 11.37}, "PBEsol": {"eV": 10.7, "percent_over_r²SCAN": -5.9}, "RPBE": {"eV": 11.02, "percent_over_r²SCAN": -3.2}, "HSE06": {"eV": 11.38, "percent_over_r²SCAN": 0.0}, "with_other_settings": {"r²SCAN on four k-points": {"eV": 11.36, "percent_over_r²SCAN": -0.1}}, "the_methods_agree_on_its_sign": true}, "spin": "In r²SCAN, a start from parallel moments on the atoms around the damage finds no lower state with spin."}, "projectiles_from_r²SCAN's_threshold_for_any_damage": {"about": "The least energy with which each could hand a free atom of this element 28.4 eV, in one head-on collision. These aren't a real ion's thresholds: it loses energy on its way in and pushes on several atoms at once, but in a compound can hand on more by way of another element's atom.", "ions_eV": {"H": 505.0, "He": 138.0, "B": 61.1, "F": 42.2, "Ar": 30.7, "As": 28.4, "Xe": 31.3}, "electron_keV": 577.0}, "structures": {"about": "Lengths are in Å, positions are Cartesian, and atoms are counted from 0.", "primitive_cell": {"symbols": ["Ga", "Ga", "N", "N"], "cell": [[3.1878, 0.0, 0.0], [-1.5939, 2.7608, 0.0], [0.0, 0.0, 5.1916]], "positions": [[0.0, 1.8405, 0.0001], [1.5939, 0.9203, 2.5959], [0.0, 1.8405, 1.956], [1.5939, 0.9203, 4.5518]]}, "struck_atom_of_the_primitive_cell": 0, "supercell_in_primitive_vectors": [[3, 3, -2], [-3, -3, -2], [1, 5, 0]], "struck_atom_of_the_supercell": {"number": 0, "starts_at": [-3.187, -3.683, -10.383]}, "supercell_after_the_kick_of_29.7_eV": {"symbols": ["Ga", "Ga", "N", "N", "Ga", "Ga", "N", "N", "Ga", "Ga", "N", "N", "Ga", "Ga", "N", "N", "Ga", "Ga", "N", "N", "Ga", "Ga", "N", "N", "Ga", "Ga", "N", "N", "Ga", "Ga", "N", "N", "Ga", "Ga", "N", "N", "Ga", "Ga", "N", "N", "Ga", "Ga", "N", "N", "Ga", "Ga", "N", "N", "Ga", "Ga", "N", "N", "Ga", "Ga", "N", "N", "Ga", "Ga", "N", "N", "Ga", "Ga", "N", "N", "Ga", "Ga", "N", "N", "Ga", "Ga", "N", "N", "Ga", "Ga", "N", "N", "Ga", "Ga", "N", "N", "Ga", "Ga", "N", "N", "Ga", "Ga", "N", "N", "Ga", "Ga", "N", "N", "Ga", "Ga", "N", "N", "Ga", "Ga", "N", "N", "Ga", "Ga", "N", "N", "Ga", "Ga", "N", "N", "Ga", "Ga", "N", "N", "Ga", "Ga", "N", "N", "Ga", "Ga", "N", "N", "Ga", "Ga", "N", "N", "Ga", "Ga", "N", "N", "Ga", "Ga", "N", "N", "Ga", "Ga", "N", "N", "Ga", "Ga", "N", "N", "Ga", "Ga", "N", "N", "Ga", "Ga", "N", "N", "Ga", "Ga", "N", "N", "Ga", "Ga", "N", "N", "Ga", "Ga", "N", "N", "Ga", "Ga", "N", "N", "Ga", "Ga", "N", "N", "Ga", "Ga", "N", "N", "Ga", "Ga", "N", "N", "Ga", "Ga", "N", "N", "Ga", "Ga", "N", "N", "Ga", "Ga", "N", "N", "Ga", "Ga", "N", "N"], "cell": [[4.7818, 8.2823, -10.3832], [-4.7818, -8.2823, -10.3832], [-4.7818, 13.8038, 0.0]], "positions": [[-1.6, -2.78, -14.32], [-1.63, -4.58, -7.82], [-3.18, -3.68, -8.25], [-1.56, -4.62, -5.81], [-4.77, -0.93, -10.34], [-3.19, -1.88, -7.81], [-4.79, -0.91, -8.4], [-3.19, -1.81, -5.81], [-6.38, 1.85, -10.39], [-4.78, 0.91, -7.79], [-6.36, 1.85, -8.43], [-4.76, 0.92, -5.83], [-7.97, 4.62, -10.39], [-6.37, 3.69, -7.79], [-7.97, 4.61, -8.42], [-6.38, 3.68, -5.83], [-1.58, -0.77, -15.75], [0.17, -1.74, -12.84], [-1.56, -0.98, -13.67], [0.03, -1.84, -10.97], [-1.62, -0.96, -10.36], [-0.01, -1.86, -7.78], [-1.58, -0.92, -8.42], [0.0, -1.85, -5.82], [-1.6, -0.93, -5.18], [-0.02, -1.85, -2.59], [-1.6, -0.91, -3.22], [0.0, -1.85, -0.63], [-3.21, 1.87, -15.58], [-1.6, 0.95, -12.95], [-3.19, 1.82, -13.62], [-1.57, 0.91, -11.03], [-3.18, 1.81, -10.39], [-1.61, 0.9, -7.8], [-3.18, 1.83, -8.44], [-1.6, 0.91, -5.84], [-3.17, 1.84, -5.19], [-1.59, 0.93, -2.57], [-3.18, 1.85, -3.24], [-1.59, 0.9, -0.63], [-4.77, 4.58, -10.38], [-3.2, 3.67, -7.81], [-4.78, 4.6, -8.43], [-3.2, 3.67, -5.85], [-4.77, 4.6, -5.19], [-3.17, 3.69, -2.58], [-4.76, 4.61, -3.24], [-3.2, 3.7, -0.64], [-6.38, 7.36, -10.35], [-4.78, 6.45, -7.78], [-6.37, 7.34, -8.4], [-4.77, 6.43, -5.83], [0.02, 1.87, -15.57], [1.62, 0.96, -12.97], [0.0, 1.82, -13.61], [1.61, 0.92, -11.02], [0.01, 1.83, -10.4], [1.59, 0.92, -7.79], [0.0, 1.82, -8.44], [1.6, 0.92, -5.84], [-0.01, 1.8, -5.21], [1.56, 0.88, -2.59], [0.01, 1.83, -3.27], [1.6, 0.91, -0.65], [0.03, 1.9, -0.02], [1.59, 0.95, 2.6], [0.01, 1.85, 1.94], [1.59, 0.92, 4.56], [-1.58, 4.59, -15.57], [0.0, 3.7, -12.99], [-1.61, 4.6, -13.61], [0.0, 3.68, -11.03], [-1.6, 4.6, -10.4], [-0.04, 3.66, -7.86], [-1.61, 4.61, -8.45], [-0.08, 3.63, -5.9], [-1.63, 4.61, -5.21], [-0.06, 3.64, -2.55], [-1.59, 4.62, -3.28], [-0.11, 3.62, -0.71], [-3.17, 7.32, -15.57], [-1.6, 6.45, -12.98], [-3.21, 7.37, -13.62], [-1.6, 6.44, -11.02], [-3.2, 7.36, -10.39], [-1.6, 6.45, -7.81], [-3.19, 7.36, -8.43], [-1.59, 6.44, -5.85], [-3.19, 7.36, -5.19], [-1.62, 6.44, -2.58], [-3.2, 7.36, -3.24], [-1.59, 6.45, -0.64], [-4.63, 10.06, -15.76], [-3.16, 9.18, -12.96], [-4.8, 10.17, -13.68], [-3.16, 9.21, -11.03], [-4.8, 10.09, -10.36], [-3.2, 9.2, -7.79], [-4.77, 10.12, -8.42], [-3.18, 9.2, -5.83], [-4.78, 10.11, -5.19], [-3.2, 9.2, -2.59], [-4.78, 10.12, -3.22], [-3.19, 9.19, -0.63], [1.61, 4.61, -15.65], [3.18, 3.69, -12.99], [1.59, 4.6, -13.64], [3.19, 3.68, -11.02], [1.59, 4.6, -10.4], [3.19, 3.68, -7.82], [1.58, 4.6, -8.42], [3.2, 3.7, -5.82], [1.45, 4.52, -5.37], [3.14, 3.47, -2.4], [1.64, 4.62, -3.29], [3.33, 3.59, -0.61], [0.01, 7.36, -15.57], [1.59, 6.44, -12.99], [-0.01, 7.37, -13.61], [1.59, 6.43, -11.02], [0.0, 7.37, -10.4], [1.58, 6.45, -7.83], [0.0, 7.37, -8.43], [1.61, 6.43, -5.82], [-0.02, 7.37, -5.19], [1.4, 6.49, -2.39], [-0.05, 7.38, -3.26], [1.58, 6.58, -0.6], [-1.54, 10.13, -15.58], [0.01, 9.2, -12.97], [-1.6, 10.13, -13.63], [0.01, 9.21, -11.02], [-1.57, 10.13, -10.38], [0.0, 9.21, -7.8], [-1.59, 10.13, -8.42], [0.01, 9.2, -5.84], [-1.6, 10.12, -5.19], [-0.02, 9.21, -2.57], [-1.6, 10.12, -3.23], [-0.02, 9.22, -0.63], [-3.16, 12.9, -15.58], [-1.54, 11.96, -12.97], [-3.12, 12.92, -13.62], [-1.59, 11.97, -11.02], [-3.16, 12.89, -10.34], [-1.59, 11.97, -7.77], [-3.18, 12.88, -8.4], [-1.59, 11.96, -5.82], [-3.2, 12.87, -5.19], [-1.61, 11.96, -2.59], [-3.2, 12.86, -3.24], [-1.6, 11.97, -0.64], [3.18, 7.36, -10.4], [4.79, 6.45, -7.84], [3.18, 7.37, -8.42], [4.78, 6.44, -5.84], [1.62, 10.14, -10.4], [3.19, 9.25, -7.86], [1.58, 10.14, -8.44], [3.19, 9.29, -5.88], [0.02, 12.88, -10.38], [1.6, 11.98, -7.79], [-0.01, 12.89, -8.42], [1.58, 11.98, -5.83], [0.0, 12.89, -5.19], [1.59, 11.96, -2.59], [0.0, 12.87, -3.23], [1.6, 11.94, -0.64], [-1.58, 15.65, -15.58], [0.0, 14.73, -12.97], [-1.59, 15.65, -13.61], [0.0, 14.72, -11.02], [-1.58, 15.64, -10.38], [0.0, 14.73, -7.79], [-1.6, 15.65, -8.42], [0.0, 14.73, -5.83], [-1.59, 15.63, -5.19], [0.0, 14.69, -2.57], [-1.61, 15.58, -3.25], [0.01, 14.68, -0.63], [3.26, 12.87, -10.39], [4.83, 11.99, -7.83], [3.19, 12.88, -8.43], [4.77, 11.96, -5.81], [1.61, 15.62, -10.39], [3.21, 14.71, -7.78], [1.6, 15.62, -8.43], [3.2, 14.71, -5.82], [0.0, 18.4, -10.39], [1.64, 17.46, -7.85], [0.01, 18.4, -8.41], [1.69, 17.43, -5.88]]}}, "run_times": ["r²SCAN relaxation of the crystal's own cell in VASP (4 atoms): 282 s on 16 vCPUs (AMD EPYC).", "r²SCAN relaxation in VASP (192 atoms): 1,568 s on 32 vCPUs (AMD EPYC).", "a leg of a r²SCAN trajectory in VASP, 18 runs (192 atoms): 941 to 7,432 s each on 32 vCPUs (AMD EPYC, Intel Xeon).", "r²SCAN relaxation after a trajectory, in VASP (192 atoms): 1,623 s on 32 vCPUs (Intel Xeon).", "single points in VASP (r²SCAN, PBEsol, RPBE), 3 runs (192 atoms): 431 to 602 s each on 32 vCPUs (AMD EPYC, Intel Xeon).", "single point in VASP (r²SCAN), 4 runs (192 atoms): 606 to 1,922 s each on 32 vCPUs (AMD EPYC, Intel Xeon).", "single points in VASP (r²SCAN, HSE06), 3 runs (192 atoms): 3,951 to 4,691 s each on 32 vCPUs (AMD EPYC).", "r²SCAN single point in VASP, with Bader's charges by critic2 (192 atoms): 369 s on 32 vCPUs (AMD EPYC)."]}